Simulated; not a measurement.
{"formula": "Mg4PdSn3", "space_group": "P4/mmm", "property": "electric field gradients and quadrupole couplings", "method": {"name": "r²SCAN", "program": "our DFT code", "known_error": "In our tests on 74 crystals, 83 quadrupole couplings of various elements lay typically 10% from the measured ones, and within 25% four times in five, though small ones can be far off."}, "notes": ["The gradients are for atoms at rest. Vzz is the tensor's principal value of largest size. A coupling is the size of eQVzz/h, for the isotope's tabulated quadrupole moment Q (Stone, IAEA, INDC(NDS)-0833, 2021). A site's number counts its element's sites in the structure's order.", "Spin–orbit coupling is left out, which can move the gradients at and beside Sn. In our tests it moved some heavy elements' by next to nothing, and Bi's in Bi₂Se₃ by over half.", "The gradient at Pd is what is left of large parts that cancel. In our repeats of gradients over 0.3 × 10²¹ V/m² that passed our other checks, our DFT code's and VASP's sizes differed by over a quarter at 3 of 36 sites of Pd and 12 of 55 of Pt.", "The remaining notes are on the crystal's structure and ground state.", "r²SCAN puts grey tin, the reference for Sn, about 0.1 eV per atom too far below white tin, the metal (against the real difference in Mehl et al., arXiv:2010.07168). So a metal's formation energy can be about 0.1 eV too high for each Sn atom, as our fit to measured intermetallics also finds, with a wide scatter. That changes its energy above the hull only where elemental Sn is a competing phase."], "caution": "Some of these results are doubtful; see the notes after them.", "structure": {"cell": {"a": 3.274, "c": 15.95}, "sites": [["Mg", "2g", 0, 0, 0.0941], ["Mg", "2g", 0, 0, 0.3647], ["Pd", "1c", 0.5, 0.5, 0], ["Sn", "1d", 0.5, 0.5, 0.5], ["Sn", "2h", 0.5, 0.5, 0.2303]], "relaxed_in": "r²SCAN", "starting_structure": "a calculated one from the Alexandria database"}, "values": {"sites": {"Mg1": {"Vzz_1e21_V_per_m2": 0.11, "asymmetry": 0.0, "Vzz_axis": "along c (towards a neighbouring Mg)", "isotope": "25Mg", "quadrupole_coupling_size_MHz": 0.552, "highest_NQR_line_MHz": 0.166}, "Mg2": {"Vzz_1e21_V_per_m2": 0.06, "asymmetry": 0.0, "Vzz_axis": "along c", "isotope": "25Mg", "quadrupole_coupling_size_MHz": 0.31, "highest_NQR_line_MHz": 0.093}, "Pd": {"Vzz_1e21_V_per_m2": 3.07, "asymmetry": 0.0, "isotope": "105Pd", "quadrupole_coupling_size_MHz": 48.9, "highest_NQR_line_MHz": 14.7}, "Sn1": {"Vzz_1e21_V_per_m2": -10.9, "asymmetry": 0.0}, "Sn2": {"Vzz_1e21_V_per_m2": -8.46, "asymmetry": 0.0}}}, "ground_state": {"method": "r²SCAN", "program": "our DFT code", "energy_above_hull_meV_per_atom": 113, "magnetic_order": "none"}, "notes_on_the_results": {"notes": ["At Pd, Sn1 and Sn2, a coarser mesh of k-points may change the gradient by up to a quarter, or by 0.04 × 10²¹ V/m² where it is small.", "The remaining notes are on the crystal's structure and ground state.", "The crystal's relaxation moved far from the starting structure."]}, "run_times": {"this_property": ["Our DFT code, r²SCAN single point with electric field gradients (8 atoms, 2,352 k-points): 14 s on 16 vCPUs (Intel Xeon).", "Our DFT code, r²SCAN single point with electric field gradients (8 atoms, 1,176 k-points): 33 s on 4 vCPUs (Intel Xeon).", "Together these used 5.9 vCPU-minutes."]}}